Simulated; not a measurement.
{"step": "CH3CH(CH3)OH* → CH3CH(CH3)O* + H*", "covered_by": "acac*, 5 in the cell, or 3.1 a nm²", "abbreviations": {"acac": "acetylacetonate, C5H7O2"}, "face": "Ir(111)", "about": "Part of a network of reactions for the thermal atomic layer deposition of Ir on itself. The slab was cut from the crystal at rev-vdW-DF2's lattice (a = 3.859 Å), and is 11.1 Å thick, with its lowest 67% of atoms held. In rev-vdW-DF2's tests of this slab with Cl, CO and an adatom, a finer k-mesh than the energies' moved an energy of adsorption by up to 0.02 eV (1.0%), a wider cell (where the site was the same) by 0.05 eV (2.3%), and more held layers by 0.06 eV (2.9%), where the percentages are of those energies' mean size.", "method": "Plane-wave PAW DFT in our DFT code. rev-vdW-DF2 made the structures and vibrations, from starts that learned potentials proposed, and r²SCAN+rVV10, optB88-vdW and RPBE are single points on those structures. optB88-vdW is close kin to rev-vdW-DF2, so their agreement shows little. RPBE has no dispersion, so it binds large fragments too weakly, to the slab and to each other. A star marks what is adsorbed. Energies are electronic, with no zero-point energy unless they say so. PET-MAD ran with D3 dispersion. The slab is Ir150, with its lowest 100 atoms held, in a cell of 1.61 nm² by 30 Å, with a dipole correction. Its k-mesh is 2×2 shifted for structures and 3×3 shifted for energies, which are extrapolated from a Gaussian smearing of 0.2 eV. Each energy had a search for lower electronic states. rev-vdW-DF2's also tested for a magnet, and the other methods have spin only where it found one. In a bond or a structure the slab's atoms are marked (s) and the layer's (l), and z is from the slab's highest atom under the layer alone. Atoms count as bonded within 1.22 times the sum of their covalent radii plus 0.1 Å, and hollows of different stacking aren't told apart. Wavenumbers are with the slab held still, so by the reduced mass the stretch of a bond to one of its atoms is too low, by up to about half where that atom is much the lighter. The layer is held still too, so the stretch of a heavy atom's bond to one of its light atoms can be several times too low. The layer's copies are spectators, and whatever the equation names is added to them. Every structure has that same count, which stay whole on the slab but are arranged anew, and its energy is taken against the layer alone, as its own search arranged it, which needn't be the lowest way. What is added can squeeze the spectators into the rest of a small cell, which can cost more than on a wide face at this coverage. Only a metal atom that is added, bare or in a complex, may bond to spectators, and not if one of its ligands is their like. Any other bond to one counts as another species, and so as another step. Whether such a layer would form, or last at a process's temperature, isn't tested here. Each reactant and product is at its lowest found, in a cell of its own with the whole layer.", "the_layer_alone_in_rev-vdW-DF2": {"copies_by_their_bonds": {"C to 1 Ir; O to 1 Ir (×2)": 3, "C to 1 Ir (×2); O to 1 Ir (×2)": 2}}, "search": "The learned potential PET-MAD began 18 scans and 40 guesses with the bonds half made, tried tops in 64 further arrangements of the spectators, and refined the lowest. DFT tried 2 of its lowest paths, and a lower one may exist. Moves between sites, of the spectators too, are taken to be faster than the step.", "known_errors": ["Against 15 barriers of small molecules on Ru, Rh, Ir and NiAl, derived from measurements (three are those of functionals that match molecular beams, one of them RPBE), the mean absolute error was 0.41 eV (46% of the mean size) in rev-vdW-DF2, 0.50 (55%) in r²SCAN+rVV10, 0.35 (39%) in optB88-vdW and 0.16 (18%) in RPBE. On average rev-vdW-DF2 put the 7 from the gas 0.56 eV (77%) too low, the 5 splittings on the surface 0.29 eV (31%) too low and the 3 recombinations 0.28 eV (22%) too high. In rev-vdW-DF2, 29 differences between them of over 0.2 eV (0.87 on average) were 58% off, and 86% had the right sign. So rev-vdW-DF2 missed our pass mark (0.2 eV and 25%, with differences under 50% off and 85% right in sign). RPBE met it. Trends between faces are barely tested. No measured case had a halogen, a precursor or a large ligand, or was on Mo or a silicide.", "That check is of clean faces. Among spectators only two values were checked, water's binding among O on Ru and CO's barrier to burning among O on Rh (with 0.44 of a layer, against the measured 0.5), and the mean absolute error was 0.18 eV (20% of the mean size) in rev-vdW-DF2, 0.33 (37%) in r²SCAN+rVV10, 0.18 (21%) in optB88-vdW and 0.27 (30%) in RPBE. These are too few for a pass.", "A lower arrangement may exist. A fragment that is no step's reactant has seldom had such a start.", "Of 161 random states and tops on covered faces, a search twice as long from another seed found one lower by over 0.1 eV for 29 (18%), by 1.12 eV at most, and only a higher one for 25. It found one for 1 of the 2 that had none.", "In 14 random cases with no spin in the narrower cells, VASP's r²SCAN+rVV10 gave the saddles' heights over their two ends within 0.008 eV of this program's on average (1.0% of their mean size), and 0.04 eV at worst."], "outcome": "The top is a saddle that was converged on DFT's forces, with a negative curvature along its mode. DFT relaxations from its two sides gave the structures before and after it. Those could stop at 0.05 eV/Å, so either may be a shelf and no true minimum.", "top_above_the_reactants_eV": {"covered": {"rev-vdW-DF2": 0.94, "r²SCAN+rVV10": 1.02, "optB88-vdW": 0.99, "RPBE": 1.16, "range": "0.22 eV, 21% of their mean size (0.08 eV without RPBE)"}, "clean": {"rev-vdW-DF2": 0.71, "r²SCAN+rVV10": 0.75, "optB88-vdW": 0.75, "RPBE": 0.9}}, "top_above_the_free_molecule_eV": {"covered": {"r²SCAN+rVV10": 0.22, "optB88-vdW": 0.44, "RPBE": 2.54, "signs": "agree"}, "clean": {"rev-vdW-DF2": -0.16, "r²SCAN+rVV10": -0.34, "optB88-vdW": -0.16, "RPBE": 0.93}}, "rise_of_the_top_from_the_clean_face_eV": {"r²SCAN+rVV10": 0.56, "optB88-vdW": 0.61, "RPBE": 1.61, "signs": "agree"}, "rates": {"about": "By transition-state theory, at kT/h over the highest in free energy of the top and the two sides, with no tunnelling, diffusion or count of equivalent paths. Where two fragments meet, a constant is per site, and is to be multiplied by both coverages. The adsorbate's atoms vibrate harmonically on a rigid slab, with imaginary modes and those under 50 cm⁻¹ raised to that, which understates the entropy of what is loosely bound. They leave out the layer's own vibrations and the entropy of its arrangements. The products apart have no energy here, so no rise to them is counted.", "°C": [200, 300, 400], "forward": {"rev-vdW-DF2_zero_point_change_to_the_top_eV": -0.2, "rev-vdW-DF2_prefactor_over_the_top_at_300_°C_per_s": "2.2e+12", "log10_rate_constant_per_s": {"rev-vdW-DF2": [4.4, 5.8, 6.8], "r²SCAN+rVV10": [3.5, 5.1, 6.2], "optB88-vdW": [3.8, 5.3, 6.4], "RPBE": [2.0, 3.8, 5.1], "range": [2.4, 2.0, 1.7], "range_without_RPBE": [0.9, 0.7, 0.6]}}, "from_the_gas": {"about": "Of an ideal gas that is trapped at every collision, and then either leaves or takes this step, on 15 sites a nm². It assumes a free way to where the path begins, which may be a ready hole in the layer, so the real chance may be orders of magnitude lower.", "collisions_per_site_and_s_at_10_Pa": [10000.0, 9500.0, 8700.0], "log10_chance_per_collision_if_the_way_in_is_free": {"rev-vdW-DF2": [-8.8, -8.1, -7.6], "r²SCAN+rVV10": [-6.7, -6.4, -6.2], "optB88-vdW": [-9.1, -8.4, -7.9], "RPBE": [-31.4, -26.8, -23.5], "range": [24.7, 20.4, 17.3], "range_without_RPBE": [2.4, 2.0, 1.7]}}}, "in_rev-vdW-DF2": {"apart": {"CH3CH(CH3)OH*": "no bond to the slab", "H*": "H to 1 Ir"}, "along_the_path": {"before": {"eV_against_the_top_on_the_structures_mesh": -0.94, "parting_O11–H12_Å": 0.98, "bonded": "no bond to the slab"}, "top": {"eV_against_the_top_on_the_structures_mesh": 0.0, "parting_O11–H12_Å": 1.39, "bonded": "O to 1 Ir; H to 1 Ir"}, "after": {"eV_against_the_top_on_the_structures_mesh": -0.6, "parting_O11–H12_Å": 2.68, "bonded": "O to 1 Ir; H to 1 Ir"}}, "at_the_top": {"bonds_to_the_slab_Å": {"O11–Ir(s)": [2.1], "H12–Ir(s)": [1.85]}, "own_bonds_Å": {"C1–C5": 1.53, "C5–C7": 1.52, "C5–O11": 1.45}, "bader_charge_e": -0.13, "bader_charges_e": {"C1": 0.03, "C5": 0.47, "C7": 0.03, "O11": -0.91}, "work_function_eV": {"the_layer_alone": 3.24, "with_it": 3.4}, "wavenumbers_cm-1": "1333i 87 126 192 198 216 235 295 354 390 453 530 764 811 886 892 913 1073 1085 1118 1136 1295 1307 1330 1349 1420 1423 1436 1445 2930 2935 2954 2987 2993 3034 3079", "to_the_nearest_spectators_Å": ["H6–O(l) 2.05", "C1–H(l) 2.50", "O11–O(l) 2.66"], "structure_Å": "C1 0.00 0.00 3.57; H2 0.20 -0.73 2.77; H3 0.81 -0.07 4.32; H4 -0.94 -0.28 4.06; C5 -0.02 1.43 3.04; H6 0.99 1.67 2.67; C7 -0.39 2.43 4.12; H8 -0.42 3.45 3.70; H9 -1.39 2.21 4.55; H10 0.34 2.41 4.95; O11 -0.95 1.61 1.95; H12 -1.40 2.82 1.42; Ir(s) -0.62 1.29 -0.09; Ir(s) -1.99 3.69 -0.10; O(l) 1.17 3.48 1.74; H(l) 2.39 -0.05 2.87; O(l) -3.61 1.64 1.78"}}, "notes": ["CH3CH(CH3)OH* is bound differently on the clean face (O to 1 Ir), so the two faces' values are of unlike states.", "Some of the clean face's values are from a cell of another width.", "In RPBE the reactant lies above the free molecule at this structure, so barriers and rates from that state mean little there."], "run_times": ["a search for a fragment's layers with the learned potential PET-MAD (276 atoms): 7,503 s on 16 vCPUs (AMD EPYC).", "anneals by molecular dynamics, and relaxations with a learned potential, and not DFT (220 atoms): 168 s on one shared H100.", "relaxations with a learned potential, and not DFT (220 atoms): 5 s on one shared H100.", "rev-vdW-DF2 relaxation of a slab in our DFT code, 5 runs (220 atoms): 433 to 1,259 s each on 16 vCPUs (AMD EPYC).", "a run of our DFT code that needed more memory (220 atoms): 724 s on 32 vCPUs (AMD EPYC).", "rev-vdW-DF2 single point on a slab in our DFT code, with a search for lower electronic states (220 atoms): 925 s on 60 vCPUs (Intel Xeon).", "a search for a fragment's poses with the learned potential PET-MAD (162 atoms): 1,286 s on 16 vCPUs (Intel Xeon).", "a search for a step's saddles with the learned potential PET-MAD, 2 runs (162 to 232 atoms): 855 to 3,388 s each on 16 vCPUs (AMD EPYC).", "a search for a fragment's poses among spectators with the learned potential PET-MAD (232 atoms): 1,498 s on 16 vCPUs (Intel Xeon).", "rev-vdW-DF2 search for a saddle and its ends in our DFT code, with the learned potential PET-MAD choosing the steps (232 atoms): 13,580 s on 16 vCPUs (Intel Xeon).", "rev-vdW-DF2 single point on a slab in our DFT code, with a search for lower electronic states, 2 runs (220 to 232 atoms): 1,225 to 3,268 s each on 32 vCPUs (AMD EPYC, Intel Xeon).", "r²SCAN+rVV10 single point on a slab in our DFT code, with a search for lower electronic states, 2 runs (220 to 232 atoms): 400 to 532 s each on 32 vCPUs (AMD EPYC).", "optB88-vdW single point on a slab in our DFT code, with a search for lower electronic states, 2 runs (220 to 232 atoms): 154 to 193 s each on 32 vCPUs (AMD EPYC, Intel Xeon).", "RPBE single point on a slab in our DFT code, with a search for lower electronic states, 2 runs (220 to 232 atoms): 116 to 128 s each on 32 vCPUs (AMD EPYC).", "rev-vdW-DF2 single point on a slab in our DFT code, with a search for lower electronic states (220 atoms): 176 s on 16 vCPUs (AMD EPYC).", "rev-vdW-DF2 force constants of an adsorbate by finite differences in our DFT code, 2 runs (232 atoms): 3,833 to 6,707 s each on 16 vCPUs (Intel Xeon)."]}